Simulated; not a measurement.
{"formula": "Mo2IrPt", "space_group": "Pmmm", "property": "plasma frequency and Fermi velocity", "method": {"name": "r²SCAN", "program": "The DFT code and BoltzTraP2 26.3.1", "known_error": "In our tests on 28 metals, its plasma frequencies missed the measured ones by 13% in the median and were mostly too high, most of all in the magnets Fe and FeSn, at 1.7 and 2.6 times the measured."}, "notes": ["BoltzTraP2 interpolated the bands from 1395 irreducible k-points. The sums over the Fermi surface are at 300 K, without spin–orbit coupling. The plasma frequency is Drude's, unscreened. All electrons are taken to have one mean free path λ, which isn't calculated. Correlations that make electrons heavier are left out."], "structure": {"cell": {"a": 2.73, "b": 4.005, "c": 5.473}, "sites": [["Mo", "2q", 0, 0, 0.239], ["Ir", "1f", 0.5, 0.5, 0], ["Pt", "1h", 0.5, 0.5, 0.5]], "relaxed_in": "r²SCAN", "starting_structure": "a calculated one from the Alexandria database"}, "values": {"plasma_frequency_eV": 6.13, "rms_fermi_velocity_1e5_m_per_s": 5.65, "resistivity_times_mean_free_path_1e-16_ohm_m2": 8.64, "lowest_plasma_frequency_eV": 5.07, "highest_plasma_frequency_eV": 7.2, "resistivity_times_mean_free_path_along_best_axis_1e-16_ohm_m2": 6.5, "resistivity_times_mean_free_path_along_worst_axis_1e-16_ohm_m2": 10.4}, "ground_state": {"method": "r²SCAN", "program": "dft", "energy_above_hull_meV_per_atom": 29, "magnetic_order": "none"}, "notes_on_the_results": {"notes": ["The plasma frequency is 7.20 eV along a, 5.93 along b and 5.07 along c, with a root mean square of 6.13. On their own k-mesh, these sums have 0.67 states per eV and atom at the Fermi level.", "The resistivity times λ is 6.50 × 10⁻¹⁶ Ω m² along a, 10.3 along c and 10.4 along b, with a harmonic mean of 8.64."]}, "run_times": {"this_property": ["r²SCAN single point with band energies, 4 runs (4 atoms, 700 k-points): from 14 s (bands at 212 k-points) to 23 s (bands at 320 k-points) on 4 vCPUs (Intel Xeon), summing to 75 s.", "r²SCAN single point with band energies (4 atoms, 700 k-points, bands at 1,395 k-points): 13 s on 16 vCPUs (Intel Xeon).", "BoltzTraP2, band interpolation and Boltzmann transport, 3 runs (4 atoms): from 12 s (7 bands, 212 irreducible k-points) to 24 s (8 bands, 1,395 irreducible k-points) on 4 vCPUs (AMD EPYC), summing to 51 s.", "Together these used 12 vCPU-minutes."]}}